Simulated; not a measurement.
{"title": "Cl₂ breaking the Sn–Si dimer bond of (*Si)₂(*SiCl)SnCl, on Si(100)-(2×1), with one Cl on each dimer atom", "sort": "cleavage of a dimer bond", "process": "chemical etching, by neutral molecules or atoms in a vacuum, with no ions, light or solvent", "equation": "(*Si)₂(*SiCl)SnCl + Cl₂(g) → (*Si)₂SnCl₂ + *SiCl₂", "notation": "A star marks an atom that is bound to the rest of the solid, a dot a dangling bond, and (g) one molecule or atom in the gas.", "surface": "Si(100)-(2×1), with one Cl on each dimer atom. Sn took the place of the reacting Si atom.", "molecules": ["Cl₂, chlorine"], "series": [{"series": "A molecule breaks one of a surface atom's bonds (the proton's relay: none; the surface: Si(100)-(2×1), with one Cl on each dimer atom; the site: 1; the bond: to *SiCl (a dimer bond); the atom's end groups: Cl; the atom's bonds to the solid: 3; the reacting element: Sn)", "what_changes": "the etchant", "here": "Cl₂"}, {"series": "A molecule breaks one of a surface atom's bonds (the etchant: Cl₂; the proton's relay: none; the surface: Si(100)-(2×1), with one Cl on each dimer atom; the site: 1; the atom's end groups: Cl; the atom's bonds to the solid: 3; the reacting element: Sn; the kind of bond: one to the solid)", "what_changes": "the bond", "here": "to *SiCl (a dimer bond)"}, {"series": "A molecule breaks one of a surface atom's bonds (the etchant: Cl₂; the proton's relay: none; the surface: Si(100)-(2×1), with one Cl on each dimer atom; the site: 1; the bond: to *SiCl (a dimer bond); the atom's end groups: Cl; the atom's bonds to the solid: 3)", "what_changes": "the reacting element", "here": "Sn"}, {"series": "A molecule breaks one of a surface atom's bonds (the etchant: Cl₂; the proton's relay: none; the surface: Si(100)-(2×1), with one Cl on each dimer atom; the site: 1; the atom's end groups at first: Cl; the reacting element: Sn; the kind of bond: one to the solid; the earlier steps' gas: Cl₂)", "what_changes": "the number of earlier steps on that atom, and where an atom has unlike bonds the one that breaks", "here": "0, (*Si)₂(*SiCl)SnCl, bond to *SiCl (a dimer bond)"}, {"series": "A molecule breaks one of a surface atom's bonds (the etchant: X₂; the proton's relay: none; the surface: Si(100)-(2×1), with one X on each dimer atom; the site: 1; the bond: to *SiX (a dimer bond); the atom's end groups: X; the atom's bonds to the solid: 3; the reacting element: Sn)", "what_changes": "the halogen X", "here": "Cl"}], "method": {"slab": "The slab was cut from the bulk crystal, with 7 atomic layers and an H-capped back. The lowest 2 layers and their H are held. For this record DFT relaxed all but the 32 held atoms of the slab's 80 (SnSi₅₅H₁₆Cl₈), in a periodic cell of 10.87 by 10.87 Å at 90° (1.18 nm²) that is 27.5 Å high. The cell's sides and the held atoms' places were set beforehand, with our DFT code, another plane-wave PAW code.", "dft": "Plane-wave PAW DFT in VASP 6.6.1, with a cutoff of 500 eV, a 2×2 mesh of k-points shifted from Γ by 0.5 and 0.5 of a step, Gaussian smearing of 0.01 eV and a dipole correction. Each gas is one molecule in a box, at the same cutoff. The PAW datasets are VASP's Cl_h, H_GW, Si and Sn_d, whose projectors are applied in real space on slabs. Structures were converged on r²SCAN+rVV10's own forces, to 0.03 eV/Å unless a doubt says otherwise, by our optimiser, in which a learned potential only chooses the next point. Each energy is then a single point from a fresh start, with its total moment held at a whole number. Where a closed shell on a slab had orbitals that polarise easily, or a narrow gap, a start with opposed moments was tried too, and a triplet if that won, if the gap was narrow or, in r²SCAN+rVV10, if one atom had filled and empty levels close together. A molecule with a small gap was tried at other total moments. Other methods began from r²SCAN+rVV10's moments, and on a slab kept an open shell's total. The lowest state is given, and that search can miss a lower one. The values in HSE06-D3(BJ), rev-vdW-DF2 and RPBE are such single points on r²SCAN+rVV10's structures, and not those methods' own minima or saddles. RPBE has no dispersion term, so can put a state that dispersion binds, as it does a large adsorbed molecule, far too high. Short launches in RPBE start each run, seed its spins, and print the charges of r²SCAN+rVV10's orbitals, which they then hold still. Their energies and forces, of which VASP can warn, aren't used. HSE06's exact exchange is on VASP's coarser grid (PRECFOCK = Fast), which by an estimate puts about 1% of such cases off by 0.02 to 0.05 eV, or over 10% of a small value.", "search": "Paths were searched with the potential PET-MAD (PET-MAD-S 1.6, learned from r²SCAN without spin), with D3(BJ) added. From 1 choice of reacting atoms it relaxed 105 poses with the bonds half made, tried to climb from 11 of them to saddles, and drove the bonds from 10 other starts, and found 5 paths, repeats included. One of the lowest paths was then tried in DFT. Each saddle has a negative curvature in DFT, and was followed down on both sides. A lower path, or another reaction altogether, may exist. Any barrier between the gas and the path's start wasn't searched for in DFT. Beside those counts, a second search from 29 new starts, with another learned potential, offered DFT no further path. Paths that begin after some other reaction were refused. The lowest product was also sought by a second search, from new starts. Products with no other broken bond were also sought from every side of the bond. In a further try DFT led the etchant to the bond along 1 open line, which PET-MAD had helped to choose. On a line, one of the etchant's atoms was held near points 0.2 Å apart while the rest relaxed roughly, and was then let go. Saddles were sought freely from the humps of any line that ended as asked. Of 1 start, none gave the step's new bonds with no other change, and none took the etchant to another atom or bond. The adsorbed complex was relaxed from a minimum that this try or an earlier search had met.", "zero_point_terms": "They are harmonic, from the vibrations of 10 atoms at and around the reacting bonds, with all the others held. DFT's are from central differences of 0.03 Å, which soften the turning of an X–H, so that a free H₂'s or HF's reads up to about 200i cm⁻¹. "}, "known_errors": ["Where 17 saddles from the same search were set against experiments, mostly for small molecules on silicon and metals, r²SCAN+rVV10's energy from the gas was off by 0.38 eV on average (70% of their mean size), and too low in 16. Against seven measured activation energies of eliminations from silanes, halodisilanes and germanes in the gas, r²SCAN+rVV10 with zero-point terms was off by 0.18 eV on average (8%), and missed our mark on the changes between like reactions (0.28 eV off, or about 100% of their mean size). On those molecules ωB97M-V (7%) and CCSD(T) (5%) met our marks. The highest step of one atom's removal didn't predict the measured activation energies of eight whole etches of Si and SiO₂, and missed our mark. Three of those, all by halogens or their atoms, had a stage for which no path to a stable product was found, and the other five were off by 0.8 eV on average (about 80%). These checks, and any counts of repeated searches, are from calculations in our DFT code, another code. The quickest 26 of 28 steps that were searched afresh in both codes had the same sort of outcome, though in one a search found only a part of the path. Their r²SCAN+rVV10 barriers and other energies differed by a mean 0.018 eV (under 2%), and by at most 0.05 eV but for two reaction energies (0.13 and 0.28 eV), whose searches probably found different products. The other 2 weren't compared.", "In a random 44 steps with a whole barrier, a harder search from another seed moved that by a mean 0.04 eV (3%), and lowered no highest saddle by over 0.05 eV, but in two it found only a barrier 0.3 or 0.5 eV (5 or 48%) higher. Of eight with a partial or stray path, it lowered one by 1.05 eV (75% of those barriers' mean). Of 11 with no barrier, it gave a saddle in one. ", "Energies are electronic ones, extrapolated to no smearing, with no zero-point, thermal or entropy terms and no spin–orbit coupling. They hold for this slab and coverage, and the slab's size wasn't varied for this case."], "doubts": ["In this step both of the molecule's halves form new bonds. A step in which one atom is taken and the rest escapes as a radical wasn't searched, and may be easier.", "Some of these results are doubtful; see the notes after them."], "reacting_bonds": {"mechanism_searched": "The reacting Sn atom gains Cl, and the Si atom from which it parts gains Cl.", "site_and_mechanism": "directly", "bonds_to_form": ["Sn49–Cl81", "Si52–Cl82"], "bonds_to_break": ["Cl81–Cl82", "Sn49–Si52"]}, "outcome": "Two saddles were found on the path. The reacting atom loses a halogen on the way, so the path doesn't end in the named product. ", "values": [{"quantity": "barrier, on a path to another product", "definition": "The energy of saddle 1 less that of the adsorbed complex. It's the path's largest rise from a minimum to a later saddle. The path itself starts 0.07 eV above the latter, and no barrier between those two was calculated.", "eV": {"r²SCAN+rVV10": 0.87, "HSE06-D3(BJ)": 1.29, "rev-vdW-DF2": 0.86, "RPBE": 1.6}, "agreement": "The slab's 3 methods with dispersion span 0.43 eV, or 49% of r²SCAN+rVV10's value.", "zero_point_term_to_add_eV": {"r²SCAN+rVV10": -0.02}}, {"quantity": "saddle's energy from the gas, on a path to another product", "definition": "The energy of saddle 1 less that of the reactants apart. It's negative where the saddle lies below the gas's level.", "eV": {"r²SCAN+rVV10": 0.62, "HSE06-D3(BJ)": 1.05, "rev-vdW-DF2": 0.61, "RPBE": 1.74}, "agreement": "The slab's 3 methods with dispersion agree on the sign, and span 0.44 eV, or 71% of r²SCAN+rVV10's value. RPBE, without dispersion, has the same sign as r²SCAN+rVV10.", "zero_point_term_to_add_eV": {"r²SCAN+rVV10": 0.0}}, {"quantity": "reverse barrier, with further reactions", "definition": "The energy of saddle 1 less that of the path's end. It's the largest such rise on the way back from the path's end. It isn't that of the equation as written, since other bonds have changed too (in the path's end, Sn49–Cl73 parted).", "eV": {"r²SCAN+rVV10": 2.45, "HSE06-D3(BJ)": 2.69, "rev-vdW-DF2": 2.51, "RPBE": 2.29}, "agreement": "The slab's 3 methods with dispersion span 0.24 eV, or 10% of r²SCAN+rVV10's value.", "zero_point_term_to_add_eV": {"r²SCAN+rVV10": -0.03}}, {"quantity": "largest rise, on a path to another product", "definition": "Each method's own largest rise from one state to a later one, between the reactants and the products, among the states that it calculated. In r²SCAN+rVV10 it's from the adsorbed complex to saddle 1.", "eV": {"r²SCAN+rVV10": 0.87, "HSE06-D3(BJ)": 1.29, "rev-vdW-DF2": 0.86, "RPBE": 1.74}, "agreement": "The slab's 3 methods with dispersion span 0.43 eV, or 49% of r²SCAN+rVV10's value.", "zero_point_term_to_add_eV": {"r²SCAN+rVV10": -0.02}}, {"quantity": "adsorption energy", "definition": "The energy of the adsorbed complex less that of the reactants apart. It's negative where the gas binds, before it reacts. Only places near the reacting sites were searched.", "eV": {"r²SCAN+rVV10": -0.25, "HSE06-D3(BJ)": -0.23, "rev-vdW-DF2": -0.25, "RPBE": 0.13}, "agreement": "The slab's 3 methods with dispersion agree on the sign, and span 0.02 eV, or 8% of r²SCAN+rVV10's value. RPBE, without dispersion, has the opposite sign to r²SCAN+rVV10.", "zero_point_term_to_add_eV": {"r²SCAN+rVV10": 0.01}}, {"quantity": "reaction energy, with further reactions", "definition": "The energy of the path's end less that of the reactants apart. It's negative where the step releases energy. The product is the minimum in which this path ends, and may not be the lowest. It isn't that of the equation as written, since other bonds have changed too (in the path's end, Sn49–Cl73 parted).", "eV": {"r²SCAN+rVV10": -1.83, "HSE06-D3(BJ)": -1.64, "rev-vdW-DF2": -1.9, "RPBE": -0.56}, "agreement": "The slab's 3 methods with dispersion agree on the sign, and span 0.26 eV, or 14% of r²SCAN+rVV10's value. RPBE, without dispersion, has the same sign as r²SCAN+rVV10.", "zero_point_term_to_add_eV": {"r²SCAN+rVV10": 0.03}}, {"quantity": "reaction energy to the lowest product found", "definition": "The same equation's energy, to the lowest product of a separate search over sites and conformers, which a learned potential proposed and DFT relaxed. No path to that product was calculated. This case's series take this value. Its route or site: directly. In it Sn49 is bonded to Cl81, Cl73, Si41, Si48 and Cl82; Si52 is bonded to Cl76, Cl82, Si44 and Si43; Cl81 is bonded to Sn49; Cl82 is bonded to Si52 and Sn49.", "eV": {"r²SCAN+rVV10": -2.03, "HSE06-D3(BJ)": -1.88, "rev-vdW-DF2": -1.89, "RPBE": -0.46}, "agreement": "The slab's 3 methods with dispersion agree on the sign, and span 0.15 eV, or 7% of r²SCAN+rVV10's value. RPBE, without dispersion, has the same sign as r²SCAN+rVV10."}], "notes": ["HSE06-D3(BJ)'s values, and any that build on them, are less sure for saddle 1, where r²SCAN+rVV10's gap is under 0.3 eV, since exact exchange on so few k-points can open a false gap."], "states": {"about": "All of these are r²SCAN+rVV10's, unless a key names another method. An atom's number is its place in the cell, and a bonded neighbour is any atom within about 1.3 times the sum of the covalent radii, which at a saddle can be a mere contact. Energies count from the surface before the step, with any arriving gas far away. An imaginary wavenumber is from DFT's curvature along a direction that the optimiser's model gave, so its size is roughly a lower limit. An atom's moment is that within its Voronoi cell. A slab's gap and edges are those of the whole thin slab at its k-points, surface states and underside included, so they aren't the material's own. Those points omit Γ, so they can overstate even the slab's gap, and serve only to compare states. Where a molecule has no bound empty level, its LUMO is a state of its box. The dipole is the whole cell's, and is positive where its positive end is on top. Bader's charges are left out where their basins were doubtful, and on a slab with covalent bonds between like atoms, where their signs can mislead. Hirshfeld's are on another scale, and are usually several times smaller. ", "in_order": [{"state": "the surface before the step", "is": "a minimum", "lengths_Å": {"Sn49–Si52": 2.63}, "bonded_neighbours_Å": {"Sn49": "Cl73 2.34, Si41 2.57, Si48 2.57, Si52 2.63", "Si52": "Cl76 2.05, Si44 2.35, Si43 2.35, Sn49 2.63"}, "hirshfeld_charges_e": {"Sn49": 0.21, "Si52": 0.09}, "gap_eV": {"r²SCAN+rVV10": 1.48, "HSE06-D3(BJ)": 1.92}, "band_edges_from_the_vacuum_eV": {"r²SCAN+rVV10": {"highest_filled": -6.24, "lowest_empty": -4.77}, "HSE06-D3(BJ)": {"highest_filled": -6.58, "lowest_empty": -4.66}}, "dipole_e_Å": -0.73}, {"state": "the arriving gas", "is": "a molecule of Cl₂", "lengths_Å": {"Cl81–Cl82": 1.99}, "bonded_neighbours_Å": {"Cl81": "Cl82 1.99", "Cl82": "Cl81 1.99"}, "hirshfeld_charges_e": {"Cl81": 0.0, "Cl82": 0.0}, "homo_lumo_gap_eV": {"r²SCAN+rVV10": 3.5, "HSE06-D3(BJ)": 4.8}}, {"state": "the adsorbed complex", "is": "a minimum off the path, the lowest that was found with the gas whole, which may lie at another site", "energy_eV": -0.25, "lengths_Å": {"Cl81–Cl82": 2.01, "Cl81–Cl73": 2.99, "Cl81–Cl76": 3.59}, "bonded_neighbours_Å": {"Cl73": "Sn49 2.35", "Cl76": "Si52 2.05", "Cl81": "Cl82 2.01", "Cl82": "Cl81 2.01"}, "hirshfeld_charges_e": {"Cl73": -0.16, "Cl76": -0.07, "Cl81": -0.01, "Cl82": -0.03}, "gap_eV": {"r²SCAN+rVV10": 1.48, "HSE06-D3(BJ)": 1.92}, "dipole_e_Å": -0.81}, {"state": "the path's start", "is": "a minimum", "energy_eV": -0.19, "lengths_Å": {"Sn49–Cl81": 4.75, "Si52–Cl82": 5.35, "Cl81–Cl82": 1.99, "Sn49–Si52": 2.63}}, {"state": "saddle 1", "is": "a saddle", "energy_eV": 0.62, "lengths_Å": {"Sn49–Cl81": 2.64, "Si52–Cl82": 3.71, "Cl81–Cl82": 2.45, "Sn49–Si52": 2.67}, "angles_deg": {"Cl82–Cl81–Sn49": 73, "Si52–Sn49–Cl81": 88, "Cl81–Cl82–Si52": 70, "Sn49–Si52–Cl82": 54}, "bonded_neighbours_Å": {"Sn49": "Cl73 2.41, Cl81 2.64, Si48 2.62, Si52 2.67, Si41 2.68", "Si52": "Cl76 2.04, Si44 2.35, Si43 2.36, Sn49 2.67", "Cl81": "Cl82 2.45, Sn49 2.64", "Cl82": "Cl81 2.45"}, "hirshfeld_charges_e": {"Sn49": 0.25, "Si52": 0.1, "Cl81": -0.1, "Cl82": -0.17}, "moments_muB": {"cell": 2.0, "Cl82": 0.56, "Cl81": 0.47, "Si41": 0.26}, "gap_eV": {"r²SCAN+rVV10": 0.0, "HSE06-D3(BJ)": 0.35}, "dipole_e_Å": -1.05}, {"state": "intermediate 1", "is": "a minimum", "energy_eV": -1.62, "lengths_Å": {"Sn49–Cl81": 2.34, "Si52–Cl82": 3.57, "Cl81–Cl82": 3.4, "Sn49–Si52": 2.57}, "bonded_neighbours_Å": {"Sn49": "Cl81 2.34, Cl82 2.39, Cl73 2.94, Si52 2.57, Si48 2.73", "Si52": "Cl76 2.05, Si43 2.32, Si44 2.34, Sn49 2.57", "Cl81": "Sn49 2.34", "Cl82": "Sn49 2.39"}, "hirshfeld_charges_e": {"Sn49": 0.31, "Si52": 0.07, "Cl81": -0.17, "Cl82": -0.18}, "gap_eV": {"r²SCAN+rVV10": 1.52, "HSE06-D3(BJ)": 1.96}, "dipole_e_Å": -0.85, "other_bonds_since_the_reactants": "Si41–Cl73 and Sn49–Cl82 formed, and Si41–Sn49 and Sn49–Cl73 parted"}, {"state": "saddle 2", "is": "a saddle", "energy_eV": -1.2, "lengths_Å": {"Sn49–Cl81": 2.33, "Si52–Cl82": 2.37, "Cl81–Cl82": 3.62, "Sn49–Si52": 2.7}, "angles_deg": {"Cl82–Cl81–Sn49": 52, "Si52–Sn49–Cl81": 127, "Cl81–Cl82–Si52": 95, "Sn49–Si52–Cl82": 69}, "bonded_neighbours_Å": {"Sn49": "Cl81 2.33, Cl73 2.65, Cl82 2.87, Si48 2.63, Si52 2.70", "Si52": "Cl76 2.05, Cl82 2.37, Si44 2.38, Si43 2.43, Sn49 2.70", "Cl81": "Sn49 2.33", "Cl82": "Si52 2.37, Sn49 2.87"}, "hirshfeld_charges_e": {"Sn49": 0.32, "Si52": 0.11, "Cl81": -0.17, "Cl82": -0.14}, "gap_eV": {"r²SCAN+rVV10": 1.13, "HSE06-D3(BJ)": 1.52}, "dipole_e_Å": -0.78, "other_bonds_since_the_reactants": "Si41–Cl73 formed, and Si41–Sn49 parted"}, {"state": "the path's end", "is": "a minimum", "energy_eV": -1.83, "lengths_Å": {"Sn49–Cl81": 2.37, "Si52–Cl82": 2.12, "Cl81–Cl82": 3.89, "Sn49–Si52": 3.75}, "bonded_neighbours_Å": {"Sn49": "Cl81 2.37, Cl82 2.82, Cl80 2.83, Si48 2.98", "Si52": "Cl76 2.04, Cl82 2.12, Si44 2.31, Si43 2.38", "Cl81": "Sn49 2.37", "Cl82": "Si52 2.12, Sn49 2.82"}, "hirshfeld_charges_e": {"Sn49": 0.3, "Si52": 0.17, "Cl81": -0.22, "Cl82": -0.01}, "gap_eV": {"r²SCAN+rVV10": 1.34, "HSE06-D3(BJ)": 1.72}, "dipole_e_Å": -0.6, "other_bonds_since_the_reactants": "Si41–Cl73, Sn49–Cl80 and Sn49–Cl82 formed, and Si41–Sn49 and Sn49–Cl73 parted"}]}, "structures": {"about": "Positions in Å of the reacting groups and the atoms that hold them, with the vacuum along +z. The minima and saddles are r²SCAN+rVV10's. The slab is periodic in its plane, so two bonded atoms may be printed a cell apart.", "the path's start": "Si41 4.19 6.83 13.71; Si43 4.02 1.41 13.73; Si44 6.74 4.14 13.73; Si48 1.33 3.96 13.72; Sn49 3.22 4.94 15.16; Si52 5.08 3.08 15.01; Cl73 2.66 5.56 17.34; Cl76 5.75 2.43 16.83; Cl80 0.00 2.69 16.87; Cl81 2.97 2.36 19.14; Cl82 4.06 3.61 20.24", "saddle 1": "Si41 4.21 6.79 13.67; Si43 4.01 1.42 13.74; Si44 6.75 4.14 13.72; Si48 1.36 3.99 13.72; Sn49 3.21 4.93 15.32; Si52 5.10 3.08 15.01; Cl73 2.14 6.87 16.25; Cl76 5.82 2.27 16.74; Cl80 -0.10 2.66 16.84; Cl81 2.69 3.85 17.67; Cl82 4.64 5.29 17.96", "saddle 2": "Si41 4.27 7.01 13.70; Si43 4.09 1.45 13.78; Si44 6.76 4.11 13.83; Si48 1.28 3.94 13.74; Sn49 2.85 4.10 15.84; Si52 5.23 2.98 15.27; Cl73 2.90 6.70 15.33; Cl76 6.04 1.59 16.54; Cl80 -0.19 2.47 16.78; Cl81 2.04 4.69 17.95; Cl82 5.47 4.78 16.80", "the path's end": "Si41 4.17 6.97 13.72; Si43 3.99 1.46 13.78; Si44 6.86 4.15 13.65; Si48 1.42 4.01 13.94; Sn49 2.24 3.56 16.77; Si52 5.48 2.86 14.99; Cl73 2.77 6.71 15.24; Cl76 6.42 1.60 16.29; Cl80 -0.40 2.55 16.69; Cl81 1.61 5.37 18.16; Cl82 4.87 4.45 16.26"}, "notes_on_the_results": {"doubts": ["By the path's end, Sn49–Cl73 parted too. The equation doesn't show that, and the energies include it.", "The total spin changes between the path's start and saddle 1. The crossing between the spin states wasn't calculated, and may lie higher or slow the step.", "The total spin changes between saddle 1 and intermediate 1. The crossing between the spin states wasn't calculated, and may lie higher or slow the step.", "In saddle 1 the slab has no gap over its k-points, as where a carrier spreads through it, so its total moment is only the one that was imposed. ", "The single point of saddle 1, whose energy is the one used, lies 0.23 eV below the run that made its structure, so the two are probably in different electronic states."]}, "run_times": ["r²SCAN+rVV10 relaxation in VASP, with the learned potential PET-MAD choosing the steps (80 atoms): 645 s on 16 vCPUs (AMD EPYC).", "r²SCAN+rVV10 single point in VASP, after a rough start in RPBE, 13 runs (80 to 82 atoms): 248 to 1,934 s each on 32 vCPUs (AMD EPYC, Intel Xeon).", "search for the step's paths with the learned potential PET-MAD and D3(BJ) (82 atoms): 2,441 s on 16 vCPUs (AMD EPYC).", "starts for a second search with the learned potential PET-MAD and D3(BJ) (82 atoms): 320 s on 8 vCPUs (AMD EPYC).", "searches for saddles and their ends with a learned potential, and not DFT (82 atoms): 139 s on one shared H100.", "r²SCAN+rVV10 relaxation in VASP, with the learned potential PET-MAD choosing the steps, 7 runs (80 to 82 atoms): 281 to 721 s each on 32 vCPUs (AMD EPYC, Intel Xeon).", "r²SCAN+rVV10 relaxation of a molecule in VASP, with the learned potential PET-MAD choosing the steps (2 atoms): 92 s on 8 vCPUs (AMD EPYC).", "r²SCAN+rVV10 single point of a molecule in VASP, after a rough start in RPBE (2 atoms): 130 s on 8 vCPUs (AMD EPYC).", "r²SCAN+rVV10 search for saddles and their ends in VASP, with the learned potential PET-MAD choosing the steps, 2 runs (82 atoms): 11,569 to 86,542 s each on 32 vCPUs (AMD EPYC).", "search for the lowest product with the learned potential PET-MAD and D3(BJ) (82 atoms): 114 s on 16 vCPUs (Intel Xeon).", "first guesses at the step's saddles with the learned potential PET-MAD and D3(BJ) (82 atoms): 253 s on 16 vCPUs (AMD EPYC).", "relaxations with a learned potential, and not DFT (82 atoms): 17 s on one shared H100.", "checks of the proposed structures with the learned potential PET-MAD and D3(BJ) (82 atoms): 24 s on 8 vCPUs (AMD EPYC).", "rev-vdW-DF2 single point in VASP, after a rough start in RPBE, 7 runs (80 to 82 atoms): 263 to 739 s each on 16 vCPUs (AMD EPYC).", "RPBE single point in VASP, after a rough start in RPBE, 7 runs (80 to 82 atoms): 220 to 427 s each on 16 vCPUs (AMD EPYC).", "HSE06-D3(BJ) single point in VASP, after a rough start in RPBE, 8 runs (80 to 82 atoms): 1,185 to 3,648 s each on 32 vCPUs (AMD EPYC, Intel Xeon).", "rev-vdW-DF2 single point of a molecule in VASP, after a rough start in RPBE (2 atoms): 137 s on 8 vCPUs (AMD EPYC).", "RPBE single point of a molecule in VASP, after a rough start in RPBE (2 atoms): 50 s on 8 vCPUs (AMD EPYC).", "HSE06-D3(BJ) single point of a molecule in VASP, after a rough start in RPBE (2 atoms): 31 s on 8 vCPUs (AMD EPYC).", "rev-vdW-DF2 single point in VASP, after a rough start in RPBE (82 atoms): 472 s on 32 vCPUs (AMD EPYC).", "RPBE single point in VASP, after a rough start in RPBE (82 atoms): 236 s on 32 vCPUs (Intel Xeon).", "r²SCAN+rVV10 force constants by finite differences in VASP, 7 runs (80 to 82 atoms): 4,023 to 7,376 s each on 32 vCPUs (AMD EPYC).", "r²SCAN+rVV10 force constants by finite differences in VASP (2 atoms): 271 s on 8 vCPUs (AMD EPYC).", "search for open lines to the bond with the learned potential PET-MAD and D3(BJ) (82 atoms): 351 s on 16 vCPUs (AMD EPYC).", "r²SCAN+rVV10 search for a direct attack in VASP, with the learned potential PET-MAD choosing the steps (82 atoms): 4,233 s on 32 vCPUs (AMD EPYC).", "search for an intact product with the learned potential PET-MAD and D3(BJ) (82 atoms): 219 s on 16 vCPUs (Intel Xeon)."]}